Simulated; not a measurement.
{"formula": "Sr3Ag4In4", "space_group": "Immm", "property": "orbital make-up of the electronic states", "method": {"name": "r²SCAN, with Löwdin's projections of the states", "program": "our DFT code", "known_error": "In our tests on 61 crystals, our DFT code and VASP agreed within 0.05 eV on a centre and 1 point on a share nine times in ten, but another choice of orbitals often changes a share by 10 to 60% of itself, and typically moves a centre by 0.1 eV, or by 0.3 for an early metal's d and 0.7 for a metal's p."}, "notes": ["Our DFT code projects the states on free atoms' orbitals, made orthogonal by Löwdin's method, and our own script averages over energy, so counts and shares are approximate.", "A shell's centre is the mean energy of the middle 80% of its filled states, over all its element's atoms, and its marks are the means around their 10% and 90% points. Its count includes its share of the bonds, so a formally empty shell has one too.", "Energies are from the Fermi level, and states are counted down to −12 eV, or −17 for In 5s and In 5p. A shell may have gaps between its marks, so its centre is a mean and needn't be a level. Weight in a distant band can pull a mark far out, and the centre too.", "Densities of states are of both spins, and are converged to about 5%, except beside narrow peaks and in dips. Those at the Fermi level are averaged over about 0.1 eV, so beside a steep edge they take in its tail.", "The rest of the states lies in shells that aren't named, such as most elements' outer s, or in no orbital, as between the atoms. Most metals' empty p shells aren't projected on, so their neighbours' counts and shares take in part of that weight.", "The empty d shell of Sr is projected on for the shares, and not for the counts.", "The d shell of Sr is wide enough to take in part of the neighbours' states, so its weight at the Fermi level can be too high.", "These states are calculated without spin–orbit coupling, which would split In 5p."], "structure": {"cell": {"a": 4.697, "b": 7.832, "c": 15.77}, "sites": [["Sr", "2a", 0, 0, 0], ["Sr", "4j", 0.5, 0, 0.3722], ["Ag", "4h", 0, 0.1837, 0.5], ["Ag", "4i", 0, 0, 0.2169], ["In", "8l", 0, 0.3057, 0.3293]], "relaxed_in": "r²SCAN", "starting_structure": "a calculated one from the Alexandria database"}, "values": {"filled_shells": {"Ag 4d": {"electrons_per_atom": 9.8, "centre_eV": -5.15, "lower_mark_eV": -5.7, "upper_mark_eV": -4.6}, "In 5s": {"electrons_per_atom": 1.4, "centre_eV": -5.44, "lower_mark_eV": -7.7, "upper_mark_eV": -1.5}, "In 5p": {"electrons_per_atom": 2.6, "centre_eV": -2.34, "lower_mark_eV": -5.8, "upper_mark_eV": -0.4}}, "states_at_the_fermi_level_per_eV_per_atom": 0.42, "mean_states_per_eV_per_atom_in_ranges_from_the_fermi_level": {"−1.5 to 0 eV": 0.41, "−0.3 to 0 eV": 0.43, "0 to 0.3 eV": 0.5, "0 to 1.5 eV": 0.46}, "shares_at_the_fermi_level_percent": {"In 5p": 39, "Sr 4d": 32, "In 5s": 6, "Ag 4d": 4, "the rest": 20}, "states_at_the_fermi_level_per_eV_per_atom_of_its_element": {"Sr 4d": 0.5, "Ag 4d": 0.04, "In 5s": 0.064, "In 5p": 0.45}}, "ground_state": {"method": "r²SCAN", "program": "our DFT code", "energy_above_hull_meV_per_atom": 41, "magnetic_order": "none"}, "notes_on_the_results": {"notes": ["Within 1.5 eV of the Fermi level the density of states, per eV and atom and averaged over about 0.1 eV, is highest (0.59) at +0.55 eV. Within 1.5 eV of the Fermi level it is lowest (0.35) at +1.35 eV."]}, "run_times": {"this_property": ["Our DFT code, r²SCAN single point with density of states, 2 runs (11 atoms, 8×8×8 k-mesh, 15×15×15 k-mesh for the density of states): 82 to 85 s each on 16 vCPUs (AMD EPYC).", "Of these, the runs added for the analysis of the shells (methods run: r²SCAN) used 23 vCPU-minutes.", "Of these, the runs added for the analysis of the Fermi level (methods run: r²SCAN) used 22 vCPU-minutes.", "A calculation may also rest on runs that weren't added for it."]}}